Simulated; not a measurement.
{"formula": "CsRuH2Cl8", "space_group": "C2/m", "property": "magnetic ordering temperature, exchange couplings and magnons", "method": {"name": "r²SCAN+rVV10 fit to collinear orders' energies, with a classical Monte Carlo", "program": "The DFT code and UppASD 6.0.2", "known_error": "On insulators in our tests, it came within a quarter of the measured ordering temperature for 8 of 17, and was mostly too high."}, "notes": ["These values belong to the calculated collinear order, which may well not be the real one, and another order would have others.", "The couplings are from the energies of collinear orders, with the relaxed crystal held. 10 runs were made, in cells of up to 24 atoms. The k-meshes have 36 points.", "The model leaves out anisotropy, which can hold a collinear order against a small gain.", "The Curie–Weiss temperature is much rougher than an ordering temperature, and can have the wrong sign where couplings compete.", "A coupling's neighbours are the number of such pairs that an atom of its first site has, on average.", "With the same couplings, quantum spins S would have mean-field and Curie–Weiss temperatures (S + 1)/S times as large as these classical ones.", "The remaining notes are on the crystal's structure and ground state.", "Without a U, the gap in r²SCAN+rVV10 of a compound with moments on an open d shell can be several times too narrow.", "r²SCAN+rVV10 can choose the wrong magnetic order, or give one to a crystal that really has none."], "caution": "Some of these results are doubtful; see the notes after them.", "structure": {"cell": {"a": 10.468, "b": 6.725, "c": 9.126, "beta": 105.61}, "sites": [["Cs", "2a", 0, 0, 0], ["Ru", "2c", 0, 0, 0.5], ["H", "4i", 0.2882, 0, 0.7662], ["Cl", "4i", 0.2252, 0, 0.5224], ["Cl", "4i", 0.3274, 0, 0.9159], ["Cl", "8j", 0.0307, 0.2448, 0.6827]], "relaxed_in": "r²SCAN+rVV10", "starting_structure": "a calculated one from the Alexandria database"}, "values": {"neel_temperature_K": null, "mean_field_temperature_K": null, "curie_weiss_temperature_K": -109, "model_keeps_the_order": false, "magnon_bandwidth_meV": null, "mean_spins_with_what_they_induce_μB": {"Ru": 3.0}, "chief_couplings": [{"pair": "Ru–Ru", "distance_Å": 6.22, "neighbours": 4, "spins": "half opposed", "J_meV": -4.4}, {"pair": "Ru–Ru", "distance_Å": 6.72, "neighbours": 2, "spins": "opposed", "J_meV": -4.78}, {"pair": "Ru–Ru", "distance_Å": 9.13, "neighbours": 2, "spins": "opposed", "J_meV": -0.49}]}, "ground_state": {"method": "r²SCAN+rVV10", "program": "dft", "energy_above_hull_meV_per_atom": 17, "magnetic_order": "antiferromagnetic"}, "notes_on_the_results": {"notes": ["They are fitted to E = −Σ J e·e over pairs of unit vectors, so a positive J favours parallel spins. There are 3 couplings, out to 9.1 Å, which take in those of longer bonds. The fit misses the energies by 0.02 meV per spin, where those energies span 19 meV per spin.", "All of one atom's couplings add up to: Ru +10.6 meV. In such a sum each counts as positive where it favours this order. In the model, parallel spins lie 19 meV per spin above this order, with the structure held.", "Cooled in UppASD, the model ends in a spiral or canted state, 2.0 meV per spin below this order. That gain is 27.7% of the cooled state's energy. In that state the Ru–Ru pairs at 6.22 Å that are parallel in this order have a mean cosine of −0.50, and the Ru–Ru pairs at 6.22 Å that are opposed in this order have a mean cosine of −0.43.", "In a classical Monte Carlo (UppASD) the cooled state orders at 25 K, against 56 K in mean field. Since that state isn't the collinear order that was calculated, neither of its temperatures is given as a value.", "The remaining notes are on the crystal's structure and ground state.", "A non-collinear magnetic order, of which none was calculated, is likely to be lower.", "The ground state leaves out spin–orbit coupling, which is strong on Ru, and can change or remove the moments, and with them the order and any gap."]}, "run_times": {"this_property": ["r²SCAN+rVV10 single point, 10 runs (24 atoms, 36 k-points, spin-polarised): 9 to 50 s each on 16 vCPUs, summing to 3.0 min.", "UppASD, classical Heisenberg Monte Carlo temperature scan with the model's ground state (2 spins and 8 couplings per cell, supercells of some thousands of spins): 56 s on 16 vCPUs (Intel Xeon).", "Together these used 63 vCPU-minutes."]}}